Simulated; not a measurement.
{"formula": "NiAl2O4", "space_group": "P4_122", "property": "Raman spectrum", "method": {"name": "harmonic modes at Γ, from force constants by displacements in r²SCAN+U, and Born charges and Raman tensors by perturbation theory in PBEsol, with Placzek's formula for a powder's areas at 532 nm and 300 K, off resonance", "program": "The DFT code, with our own scripts for the modes, their symmetries and their areas", "known_error": "In our tests on 11 magnets with a gap, ten of them with a U, half of 62 measured Raman lines were met within 1.2%, and nine in ten within 3.8%."}, "notes": ["Strongest means of largest area. Widths aren't calculated, and a narrow line may stand taller.", "At third order the DFT code takes a magnet only in a GGA without a U, whose gap is usually far too narrow, and the response may then be several times too large. So the lines' areas, the permittivity and any longitudinal frequency are unsettled, and nothing that rests on them counts as a value.", "Only a few kinds of bond are examined in naming a mode's motion, so it may also stretch others.", "Scattering by magnons is left out.", "The remaining notes are on the crystal's structure and ground state.", "In our tests on oxides of divalent Mn or Ni, the gap in r²SCAN with a U was mostly too narrow, by up to 1.8 eV.", "r²SCAN+U can choose the wrong magnetic order, or give one to a crystal that really has none."], "caution": "Some of these results are doubtful; see the notes after them.", "values": {"lines_allowed_by_symmetry": 50, "strongest_line_cm-1": null, "strongest_line_percent_of_area": null, "strongest_line_efficiency_1e-9_per_cm_per_sr": null, "total_efficiency_1e-9_per_cm_per_sr": null, "lines": [{"frequency_cm-1": 172, "symmetry": "B1", "area_percent_of_strongest": null, "kinetic_energy_and_motion": "Ni 79%"}, {"frequency_cm-1": 186, "symmetry": "B2", "area_percent_of_strongest": null, "kinetic_energy_and_motion": "Ni 66%, O 21%"}, {"frequency_cm-1": 186, "symmetry": "A1", "area_percent_of_strongest": null, "kinetic_energy_and_motion": "Ni 61%, Al 20%, O 19%"}, {"frequency_cm-1": 192, "symmetry": "E", "area_percent_of_strongest": null, "kinetic_energy_and_motion": "Ni 83%"}, {"frequency_cm-1": 233, "symmetry": "E", "area_percent_of_strongest": null, "kinetic_energy_and_motion": "Ni 79%"}, {"frequency_cm-1": 237, "symmetry": "B1", "area_percent_of_strongest": null, "kinetic_energy_and_motion": "Al 65%, O 27%"}, {"frequency_cm-1": 243, "symmetry": "B2", "area_percent_of_strongest": null, "kinetic_energy_and_motion": "Ni 78%"}, {"frequency_cm-1": 273, "symmetry": "E", "area_percent_of_strongest": null, "kinetic_energy_and_motion": "Al 42%, Ni 41%, O 16%"}, {"frequency_cm-1": 290, "symmetry": "B2", "area_percent_of_strongest": null, "kinetic_energy_and_motion": "Al 57%, O 39%"}, {"frequency_cm-1": 312, "symmetry": "B1", "area_percent_of_strongest": null, "kinetic_energy_and_motion": "Al 52%, O 47%"}, {"frequency_cm-1": 314, "symmetry": "E", "area_percent_of_strongest": null, "kinetic_energy_and_motion": "Al 54%, O 43%"}, {"frequency_cm-1": 315, "symmetry": "A1", "area_percent_of_strongest": null, "kinetic_energy_and_motion": "Al 53%, Ni 33%"}, {"frequency_cm-1": 331, "symmetry": "E", "area_percent_of_strongest": null, "kinetic_energy_and_motion": "Al 69%, O 26%"}, {"frequency_cm-1": 345, "symmetry": "E", "area_percent_of_strongest": null, "kinetic_energy_and_motion": "O 56%, Al 42%"}, {"frequency_cm-1": 360, "symmetry": "B2", "area_percent_of_strongest": null, "kinetic_energy_and_motion": "Al 54%, O 27%, Ni 19%"}, {"frequency_cm-1": 362, "symmetry": "A1", "area_percent_of_strongest": null, "kinetic_energy_and_motion": "O 98%"}, {"frequency_cm-1": 370, "symmetry": "E", "area_percent_of_strongest": null, "kinetic_energy_and_motion": "O 72%, Al 23%"}, {"frequency_cm-1": 386, "symmetry": "B2", "area_percent_of_strongest": null, "kinetic_energy_and_motion": "O 97%"}, {"frequency_cm-1": 387, "symmetry": "E", "area_percent_of_strongest": null, "kinetic_energy_and_motion": "O 77%"}, {"frequency_cm-1": 412, "symmetry": "E", "area_percent_of_strongest": null, "kinetic_energy_and_motion": "O 57%, Al 26%, Ni 17%"}, {"frequency_cm-1": 439, "symmetry": "B2", "area_percent_of_strongest": null, "kinetic_energy_and_motion": "O 68%, Ni 22%"}, {"frequency_cm-1": 441, "symmetry": "B1", "area_percent_of_strongest": null, "kinetic_energy_and_motion": "O 56%, Al 35%"}, {"frequency_cm-1": 442, "symmetry": "E", "area_percent_of_strongest": null, "kinetic_energy_and_motion": "O 85%"}, {"frequency_cm-1": 450, "symmetry": "B2", "area_percent_of_strongest": null, "kinetic_energy_and_motion": "O 60%, Al 35%"}, {"frequency_cm-1": 453, "symmetry": "A1", "area_percent_of_strongest": null, "kinetic_energy_and_motion": "Al 56%, O 43%"}, {"frequency_cm-1": 456, "symmetry": "B1", "area_percent_of_strongest": null, "kinetic_energy_and_motion": "O 83%, Al 16%"}, {"frequency_cm-1": 462, "symmetry": "A1", "area_percent_of_strongest": null, "kinetic_energy_and_motion": "O 87%"}, {"frequency_cm-1": 473, "symmetry": "E", "area_percent_of_strongest": null, "kinetic_energy_and_motion": "O 55%, Al 44%"}, {"frequency_cm-1": 498, "symmetry": "B1", "area_percent_of_strongest": null, "kinetic_energy_and_motion": "O 70%, Al 30%; stretches Al–O"}, {"frequency_cm-1": 506, "symmetry": "E", "area_percent_of_strongest": null, "kinetic_energy_and_motion": "O 65%, Al 27%"}, {"frequency_cm-1": 526, "symmetry": "E", "area_percent_of_strongest": null, "kinetic_energy_and_motion": "O 49%, Al 47%; stretches Al–O"}, {"frequency_cm-1": 543, "symmetry": "E", "area_percent_of_strongest": null, "kinetic_energy_and_motion": "O 95%; stretches Al–O"}, {"frequency_cm-1": 559, "symmetry": "B2", "area_percent_of_strongest": null, "kinetic_energy_and_motion": "Al 68%, O 30%; stretches Al–O"}, {"frequency_cm-1": 577, "symmetry": "A1", "area_percent_of_strongest": null, "kinetic_energy_and_motion": "O 98%"}, {"frequency_cm-1": 577, "symmetry": "B2", "area_percent_of_strongest": null, "kinetic_energy_and_motion": "O 74%, Al 25%; stretches Al–O"}, {"frequency_cm-1": 586, "symmetry": "B1", "area_percent_of_strongest": null, "kinetic_energy_and_motion": "O 78%, Al 21%"}, {"frequency_cm-1": 593, "symmetry": "E", "area_percent_of_strongest": null, "kinetic_energy_and_motion": "O 80%, Al 20%"}, {"frequency_cm-1": 604, "symmetry": "B1", "area_percent_of_strongest": null, "kinetic_energy_and_motion": "O 87%; stretches Al–O"}, {"frequency_cm-1": 606, "symmetry": "E", "area_percent_of_strongest": null, "kinetic_energy_and_motion": "O 52%, Al 47%; stretches Al–O"}, {"frequency_cm-1": 626, "symmetry": "A1", "area_percent_of_strongest": null, "kinetic_energy_and_motion": "O 76%, Al 23%; stretches Al–O"}, {"frequency_cm-1": 643, "symmetry": "B1", "area_percent_of_strongest": null, "kinetic_energy_and_motion": "O 69%, Al 31%; stretches Al–O"}, {"frequency_cm-1": 671, "symmetry": "E", "area_percent_of_strongest": null, "kinetic_energy_and_motion": "O 79%, Al 21%; stretches Al–O"}, {"frequency_cm-1": 681, "symmetry": "B2", "area_percent_of_strongest": null, "kinetic_energy_and_motion": "O 75%, Al 25%; stretches Al–O"}, {"frequency_cm-1": 690, "symmetry": "E", "area_percent_of_strongest": null, "kinetic_energy_and_motion": "O 74%, Al 25%; stretches Al–O"}, {"frequency_cm-1": 697, "symmetry": "A1", "area_percent_of_strongest": null, "kinetic_energy_and_motion": "O 67%, Al 33%; stretches Al–O"}, {"frequency_cm-1": 724, "symmetry": "B1", "area_percent_of_strongest": null, "kinetic_energy_and_motion": "O 70%, Al 30%; stretches Al–O"}, {"frequency_cm-1": 731, "symmetry": "E", "area_percent_of_strongest": null, "kinetic_energy_and_motion": "O 89%; stretches Al–O"}, {"frequency_cm-1": 742, "symmetry": "B2", "area_percent_of_strongest": null, "kinetic_energy_and_motion": "O 98%; stretches Al–O"}, {"frequency_cm-1": 770, "symmetry": "A1", "area_percent_of_strongest": null, "kinetic_energy_and_motion": "O 100%; stretches Al–O"}, {"frequency_cm-1": 801, "symmetry": "E", "area_percent_of_strongest": null, "kinetic_energy_and_motion": "O 73%, Al 27%; stretches Al–O"}], "optical_modes_by_where_symmetry_allows_them": {"Raman": "9A1 + 10B1 + 11B2", "infrared": "11A2", "Raman and infrared": "20E"}, "mean_electronic_permittivity_in_PBEsol": null}, "structure": {"cell": {"a": 5.699, "c": 7.998}, "sites": [["Ni", "4a", 0, 0.247, 0], ["Al", "4b", 0.5, 0.2457, 0], ["Al", "4c", 0.2551, 0.2551, 0.375], ["O", "8d", 0.0103, 0.2671, 0.7428], ["O", "8d", 0.2662, 0.4915, 0.9883]], "relaxed_in": "r²SCAN+U (U = 2.4 eV on Ni)", "starting_structure": "a calculated one from the Open Quantum Materials Database"}, "ground_state": {"method": "r²SCAN+U", "program": "dft", "energy_above_hull_meV_per_atom": 0, "magnetic_order": "antiferromagnetic"}, "notes_on_the_results": {"notes": ["By the unsettled areas, the line of largest area, at 453 cm⁻¹ and of symmetry A1, has an efficiency of 60.9 × 10⁻⁹ per cm and steradian, and 13% of the area of all the transverse lines. Together, they have 463 × 10⁻⁹ per cm and steradian.", "The line at 362 cm⁻¹ is 99% as strong as the strongest, so a small error could make them change places.", "In the vibration at 453 cm⁻¹, with the largest move of an atom taken as 0.1 Å, the first-order changes of length include −0.04 to +0.11 Å for Al–O (1.78 to 1.94 Å long, and changing most at 1.94) and −0.08 to −0.01 Å for Ni–O (2.03 to 2.06 Å long, and changing most at 2.03).", "For the three strongest lines by the unsettled areas, the sites with at least 15% of the kinetic energy are: Al1 (29%), Al2 (27%), O2 (23%) and O1 (20%) in the A1 line at 453 cm⁻¹; O1 (58%) and O2 (39%) in the A1 line at 362 cm⁻¹; O2 (51%) and O1 (36%) in the B1 line at 604 cm⁻¹. An element's sites are numbered in the structure's order.", "With a least direct gap of only 1.37 eV in PBEsol, the Raman strengths are rough, and in our test a gap of 1.2 eV gave ZnO the wrong strongest line. They grow fast as a gap narrows, so any error in the gap shows in them, and a laser of 2.33 eV that is near the real gap, or above it, gives other strengths, by resonance.", "Polar modes are given at their transverse frequencies, with only the Raman area that is scattered within about 15 cm⁻¹ of those. Their longitudinal and oblique waves scatter at other frequencies, up to 809 cm⁻¹, and are left out of the lines, the total and the shares.", "A separate calculation of its harmonic spectrum, by frozen waves, found no imaginary mode at its own wavevectors."]}, "run_times": {"this_property": ["r²SCAN+U finite-difference Γ-point phonons with their ground state (56 atoms, 3×3×3 k-mesh, spin-polarised): 54 min on 16 vCPUs (AMD EPYC).", "PBEsol single point (56 atoms, 3×3×3 k-mesh, spin-polarised): 31 s on 4 vCPUs (AMD EPYC).", "PBEsol single point (56 atoms, 5×5×5 k-mesh, spin-polarised): 23 s on 16 vCPUs (AMD EPYC).", "PBEsol DFPT Raman tensors and χ⁽²⁾ with their ground state (56 atoms, 3×3×3 k-mesh, 4×4×4 k-mesh for the field's response in a reduced basis, spin-polarised): 74 min on 16 vCPUs (Intel Xeon).", "PBEsol DFPT permittivity and Born charges with their ground state (56 atoms, 3×3×3 k-mesh, further k-points of its own for the field's response, spin-polarised): 70 s on 16 vCPUs (AMD EPYC).", "PBEsol single point with band energies, 2 runs (56 atoms, 5×5×5 k-mesh, spin-polarised): 28 s (bands at 6 k-points) and 37 s (bands at 30 k-points) on 16 vCPUs (AMD EPYC).", "Together these used 35 vCPU-hours."]}}